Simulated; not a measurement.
{"formula": "TlCl", "space_group": "Pm-3m", "property": "the electronic and static permittivities, Born charges and optical vibrations at Γ", "method": {"name": "the dielectric response, starting from the crystal as relaxed in BLYP", "program": "our DFT code", "run_in": "BLYP", "as_run": ["Our DFT code calculated the response to a field and the vibrations at Γ by perturbation theory in BLYP, for the relaxed crystal."], "by_quantity": ["birefringence: BLYP, of the electrons alone, at long wavelengths; in size", "refractive index: BLYP, of the electrons alone, at long wavelengths"], "in_general": "Perturbation theory gives the electronic permittivity and, except in most magnets, the Born charges. Where it can't take the ground state's functional, another stands in. Harmonic vibrations give the ions' part. Against measurements, r²SCAN's electronic permittivity was typically 5% off (HSE06's 2%), at worst 31% high or 66% low, and the top frequency 3%. Across 120 crystals, r²SCAN's static permittivity was typically 4% off below 20, and 21% above. Our DFT code gives the electrons' response and force constants. A repeat uses VASP. Our own scripts take slopes where runs give only forces or Berry phases, impose symmetry and sum rules, find the modes, and apply Gonze and Lee's formulas."}, "notes": ["Our DFT code calculated the response to a field and the vibrations at Γ by perturbation theory in BLYP, for the relaxed crystal."], "caution": "Some of these results are doubtful; see the notes after them.", "structure": {"cell": {"a": 4.018}, "sites": [["Tl", "1a", 0, 0, 0], ["Cl", "1b", 0.5, 0.5, 0.5]], "relaxed_in": "BLYP", "starting_structure": "a measured one from the Crystallography Open Database"}, "values": {"electronic_permittivity": 4.53, "static_permittivity": null, "refractive_index": 2.129, "birefringence": 0, "lowest_optical_vibration_at_Γ_in_cm⁻¹": -38, "highest_vibration_at_Γ_without_the_longitudinal_shift_in_cm⁻¹": -38, "highest_vibration_at_Γ_with_the_longitudinal_shift_in_cm⁻¹": 136}, "notes_on_the_results": {"notes": ["Electronic permittivity ε∞, with the ions held: 4.53. Well below the gap and above the vibrations, the mean gives a refractive index of 2.129.", "Born charges in e, as means over directions: Tl +1.89, Cl −1.89.", "The static permittivity is too unsure to count as a result. A vibration at Γ is imaginary, at 38i cm⁻¹, so in BLYP the crystal would distort, unless zero-point motion or heat holds it. The ions' response holds only at a minimum. Moving the atoms along the vibration at 38i cm⁻¹ would lower the space group to P4mm, R3m or Amm2, or further, depending on how its components are combined. From the electrons and the real vibrations alone, the static permittivity would be 4.53.", "Optical vibrations at Γ, without the longitudinal shift, in cm⁻¹: 38i* (×3). Those marked * are infrared-active. With the field that a long polar wave brings, the highest frequency in any direction is 136 cm⁻¹."], "on_the_method": {"caveats": ["The static permittivity is too unsure to count as a result. A vibration at Γ is imaginary, at 38i cm⁻¹, so in BLYP the crystal would distort, unless zero-point motion or heat holds it."]}}, "run_times": {"this_calculation": ["Our DFT code, BLYP DFPT Γ-point phonons, permittivity and Born charges with their ground state (2 atoms, 256 k-points, 256-point k-mesh for the field's response in a reduced basis): 14 s on 4 vCPUs (Intel Xeon)."]}}